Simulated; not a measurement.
{"formula": "KAuF4", "space_group": "I4/mcm", "property": "phonon spectrum", "method": {"name": "harmonic phonons by finite displacements in r²SCAN", "program": "The DFT code for the forces and phonopy 4.13 for the interpolation, with our own scripts for the force constants and sums", "known_error": "In our tests of r²SCAN on insulators without moments, the highest optical frequency at Γ, without any longitudinal shift, was typically 1.3% from the measured one (91 crystals) and the entropy at 298 K 1.2% (62), with nine in ten within about 6 and 4%, but one soft polar mode was 30% too low."}, "notes": ["The force constants are from frozen waves at 4 distinct wavevectors, on a superlattice that is at least 11 Å across.", "The LO–TO splitting is from Born charges and ε∞ found by perturbation theory with r²SCAN.", "The optical frequencies at Γ are without the shift of the longitudinal modes.", "The sums over the modes are given whether or not the crystal survives to each temperature, and leave out anharmonicity and thermal expansion.", "An instability between the calculated wavevectors could be missed, as could a weak one to a uniform strain.", "The Debye temperature is that of a Debye spectrum with the same mean frequency, and can lie far from the usual one, which rests on the sound waves.", "The dispersion's lines are in the reciprocal axes of the conventional cell, and run from Γ up to the wave that doubles the primitive cell. A point with * is interpolated, which is least sure for the lowest branches, and can make a real mode imaginary. At ζ = 0 the longitudinal modes have their shift for that direction.", "Wavevectors q are in the reciprocal axes of the conventional cell.", "The values leave out spin–orbit coupling.", "The remaining notes are on the crystal's structure and ground state.", "In our tests on compounds of Rh, Ir, Pd, Pt or Au with oxygen or a halogen, the gap in r²SCAN was typically 30 to 50% narrower than HSE06's, which may itself be too wide.", "With spin–orbit coupling a gap in r²SCAN is usually too narrow, so it needn't be nearer the real one than the gap without."], "values": {"has_imaginary_modes": false, "highest_frequency_cm-1": 631, "optical_frequencies_at_gamma_cm-1": [55, 56, 56, 64, 64, 97, 126, 129, 129, 134, 134, 147, 155, 155, 180, 205, 213, 219, 235, 246, 246, 246, 248, 258, 258, 551, 551, 577, 577, 580, 580, 581, 585], "highest_longitudinal_frequency_at_gamma_cm-1": 631, "frequencies_at_zone_boundary_cm-1": {"q = (1/2, 0, 1/2)": [39, 39, 48, 48, 60, 60, 61, 61, 107, 107, 118, 118, 134, 134, 158, 158, 175, 175, 206, 206, 234, 234, 243, 243, 251, 251, 260, 260, 551, 551, 575, 575, 584, 584, 601, 601], "q = (1/2, 1/2, 0)": [40, 44, 48, 50, 53, 54, 61, 65, 70, 106, 111, 138, 141, 151, 158, 162, 163, 178, 209, 218, 228, 238, 238, 245, 247, 249, 257, 258, 549, 556, 579, 579, 580, 581, 589, 599], "q = (0, 0, 1)": [42, 42, 54, 54, 56, 62, 65, 65, 73, 73, 114, 124, 148, 148, 155, 175, 176, 176, 216, 220, 220, 241, 242, 242, 248, 248, 252, 252, 549, 549, 578, 578, 580, 587, 587, 631]}, "dispersion_cm-1": {"(ζ, 0, 0)": {"ζ = 0": [0, 0, 0, 55, 56, 56, 64, 69, 97, 126, 129, 134, 134, 142, 147, 155, 155, 180, 205, 213, 219, 235, 246, 246, 248, 250, 258, 275, 551, 551, 577, 577, 580, 581, 585, 612], "ζ = 1/2*": [38, 41, 47, 51, 53, 58, 62, 66, 97, 108, 115, 122, 131, 141, 155, 162, 169, 176, 202, 213, 231, 237, 239, 246, 251, 252, 257, 263, 549, 551, 573, 577, 584, 594, 596, 598], "ζ = 1": [42, 42, 54, 54, 56, 62, 65, 65, 73, 73, 114, 124, 148, 148, 155, 175, 176, 176, 216, 220, 220, 241, 242, 242, 248, 248, 252, 252, 549, 549, 578, 578, 580, 587, 587, 631]}, "(ζ, ζ, 0)": {"ζ = 0": [0, 0, 0, 55, 56, 56, 64, 69, 97, 126, 129, 134, 134, 142, 147, 155, 155, 180, 205, 213, 219, 235, 246, 246, 248, 250, 258, 275, 551, 551, 577, 577, 580, 581, 585, 612], "ζ = 1/4*": [25, 30, 45, 47, 55, 60, 60, 63, 88, 116, 119, 125, 148, 150, 152, 155, 161, 172, 205, 213, 225, 237, 242, 246, 247, 252, 258, 268, 548, 553, 577, 581, 581, 581, 586, 606], "ζ = 1/2": [40, 44, 48, 50, 53, 54, 61, 65, 70, 106, 111, 138, 141, 151, 158, 162, 163, 178, 209, 218, 228, 238, 238, 245, 247, 249, 257, 258, 549, 556, 579, 579, 580, 581, 589, 599]}, "(0, 0, ζ)": {"ζ = 0": [0, 0, 0, 55, 56, 56, 64, 64, 97, 126, 129, 129, 134, 134, 155, 155, 178, 180, 205, 213, 219, 239, 246, 246, 246, 248, 258, 258, 551, 551, 577, 577, 580, 580, 581, 632], "ζ = 1/2*": [26, 26, 43, 56, 57, 57, 63, 63, 97, 97, 106, 125, 148, 148, 165, 165, 166, 178, 210, 217, 219, 240, 244, 245, 247, 247, 255, 255, 549, 549, 577, 579, 581, 584, 584, 630], "ζ = 1": [42, 42, 54, 54, 56, 62, 65, 65, 73, 73, 114, 124, 148, 148, 155, 175, 176, 176, 216, 220, 220, 241, 242, 242, 248, 248, 252, 252, 549, 549, 578, 578, 580, 587, 587, 631]}}, "density_of_states": {"bin_width_cm-1": 40, "percent_of_modes": [3, 19, 8, 12, 8, 12, 16, 0, 0, 0, 0, 0, 0, 6, 15, 2]}, "mean_frequency_cm-1": 244, "mean_frequency_by_element_cm-1": {"K": 136, "Au": 140, "F": 298}, "debye_temperature_of_the_mean_frequency_K": 469, "widest_gap_cm-1": 273, "branch_groups": [{"branches": 18, "range_cm-1": [0, 180], "kinetic_energy_percent": {"F": 42, "K": 32, "Au": 26}}, {"branches": 10, "range_cm-1": [202, 275], "kinetic_energy_percent": {"F": 91}}, {"branches": 2, "range_cm-1": [548, 556], "kinetic_energy_percent": {"F": 100}}, {"branches": 6, "range_cm-1": [573, 631], "kinetic_energy_percent": {"F": 89, "Au": 11}}], "zero_point_energy_meV_per_atom": 45.5, "vibrational_free_energy_meV_per_atom": {"50 K": 45, "100 K": 40, "200 K": 22, "298 K": -6, "600 K": -131, "1000 K": -355}, "vibrational_entropy_J_per_K_mol_atoms": {"50 K": 4.9, "100 K": 12.0, "200 K": 23.2, "298 K": 31.2, "600 K": 47.2, "1000 K": 59.6}, "isochoric_heat_capacity_J_per_K_mol_atoms": {"50 K": 7.2, "100 K": 13.2, "200 K": 18.8, "298 K": 21.4, "600 K": 23.9, "1000 K": 24.5}, "isochoric_specific_heat_at_298_K_J_per_g_K": 0.412, "mean_on_site_force_constant_N_per_m": {"K": 46, "Au": 581, "F": 142}, "rms_displacement_along_one_axis_at_298_K_Å": {"K": 0.142, "Au": 0.124, "F": 0.175}, "rms_displacement_along_one_axis_at_0_K_Å": {"K": 0.061, "Au": 0.038, "F": 0.074}, "rms_displacement_by_axis_at_298_K_Å": {"K": {"c": 0.142, "perpendicular to c": 0.142}, "Au": {"c": 0.127, "perpendicular to c": 0.122}, "F": {"c": 0.181, "perpendicular to c": 0.173}}}, "structure": {"cell": {"a": 5.983, "c": 11.408}, "sites": [["K", "4a", 0, 0, 0.25], ["Au", "4d", 0, 0.5, 0], ["F", "16l", 0.1631, 0.6631, 0.1187]], "relaxed_in": "r²SCAN", "starting_structure": "a measured one from the Crystallography Open Database"}, "ground_state": {"method": "r²SCAN", "program": "dft", "energy_above_hull_meV_per_atom": 0, "magnetic_order": "none"}, "notes_on_the_results": {"notes": ["The zone's boundary is listed only where a wave doubles the cell. The softest mode there has 62% of its kinetic energy on Au and 28% on F."]}, "run_times": {"this_property": ["r²SCAN single point, 9 runs (12 atoms, 128 k-points): 14 to 32 s each on 4 vCPUs (AMD EPYC), summing to 4.1 min.", "r²SCAN single point, 19 runs (24 atoms, 64 k-points): 17 to 22 s each on 16 vCPUs (AMD EPYC), summing to 6.1 min.", "r²SCAN DFPT permittivity and Born charges with their ground state (12 atoms, 75 k-points, further k-points of its own for the field's response): 12 s on 16 vCPUs (AMD EPYC).", "phonopy, phonon spectrum and thermal properties from given force constants (12 atoms): 3 s on 4 vCPUs (AMD EPYC).", "phonopy, phonon density of states from given force constants (12 atoms): 2 s on 4 vCPUs (AMD EPYC).", "phonopy, phonon dispersion from given force constants (12 atoms): 1 s on 4 vCPUs (AMD EPYC).", "Together these used 2.0 vCPU-hours."]}}